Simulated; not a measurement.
{"formula": "RbFe3(SeO4)2(OH)6", "space_group": "R-3m", "property": "electronic permittivity and Born charges", "method": {"name": "HSE06 perturbation theory, with the ions held, on the structure from r²SCAN+U (U = 2.5 eV on Fe), in its magnetic order and averaged over that order's domains", "program": "dft", "known_error": "In our tests of HSE06 on 15 magnetic insulators, beside four in which it gave no value or didn't finish, the electronic permittivity was typically 6% from the measured one, and no crystal's mean error was much over 10%, except in two compounds of Eu, whose values were 20 and 51% too high, but no tested crystal was molecular or hydrogen-bonded."}, "notes": ["The indices and the reflectance, at normal incidence, hold well below the gap and above the vibrations, and the polarisability is by Clausius and Mossotti's relation. A single permittivity is a mean over directions, and the single index and the reflectance follow from the mean electronic permittivity. The principal indices are listed lowest first, and the birefringence is their spread.", "Tensors have x along a and y in the plane of a and b, and a Born tensor is that of the atom at its site's listed position, with a row for each direction of the field. An element's sites are numbered in the structure's order.", "The structure's stability wasn't tested in HSE06.", "The remaining notes are on the crystal's structure and ground state.", "In our tests on oxides, the gap in r²SCAN with a U missed measured ones by 0.5 eV on average, and was about as often too wide as too narrow.", "r²SCAN+U can choose the wrong magnetic order, or give one to a crystal that really has none."], "caution": "The crystal's structure or ground state is in some doubt; see the notes after the results.", "structure": {"cell": {"a": 7.447, "c": 17.937}, "sites": [["Rb", "3a", 0, 0, 0], ["Fe", "9d", 0.5, 0, 0.5], ["H", "18h", 0.1392, 0.8608, 0.55], ["Se", "6c", 0, 0, 0.3089], ["O", "6c", 0, 0, 0.3998], ["O", "18h", 0.1204, 0.8796, 0.7227], ["O", "18h", 0.1265, 0.8735, 0.1408]], "relaxed_in": "r²SCAN+U (U = 2.5 eV on Fe)", "starting_structure": "a measured one from the Crystallography Open Database"}, "values": {"electronic_permittivity": 3.22, "refractive_index": 1.8, "principal_refractive_indices": [1.747, 1.819, 1.819], "birefringence": 0.072, "reflectance_below_the_gap": 0.081, "electronic_polarisability_Å3_per_formula_unit": 29.2, "electronic_permittivity_tensor": [[3.31, 0, 0], [0, 3.31, 0], [0, 0, 3.05]], "born_charges_e": [{"site": "Rb", "mean": 1.32, "tensor": [[1.3, 0, 0], [0, 1.3, 0], [0, 0, 1.36]]}, {"site": "Fe", "mean": 3.83, "tensor": [[3.73, 0, 0], [0, 4.49, 0.56], [0, -0.02, 3.28]]}, {"site": "H", "mean": 0.54, "tensor": [[0.61, -0.16, -0.17], [-0.16, 0.43, 0.1], [-0.34, 0.2, 0.6]]}, {"site": "Se", "mean": 3.59, "tensor": [[3.55, 0, 0], [0, 3.55, 0], [0, 0, 3.67]]}, {"site": "O1", "mean": -1.52, "tensor": [[-1.17, 0, 0], [0, -1.17, 0], [0, 0, -2.23]]}, {"site": "O2", "mean": -1.59, "tensor": [[-1.8, 0.5, -0.72], [0.5, -1.22, 0.42], [-0.48, 0.28, -1.77]]}, {"site": "O3", "mean": -1.77, "tensor": [[-1.67, -0.7, 0.16], [-0.7, -2.47, -0.09], [0.21, -0.12, -1.18]]}]}, "ground_state": {"method": "r²SCAN+U", "program": "dft", "energy_above_hull_meV_per_atom": 0, "magnetic_order": "ferrimagnetic", "kind_of_order_is_decided_in_this_method": false}, "notes_on_the_results": {"notes": ["The remaining notes are on the crystal's structure and ground state.", "The magnetic order is undecided, since the lowest states are too close to rank with confidence.", "The gap depends on the order: in r²SCAN+U and on the same k-points, another state, with opposed spins and no net moment, has a gap that is 0.34 eV wider.", "A non-collinear magnetic order, of which none was calculated, is likely to be lower.", "In its magnetic order, a distortion shifts atoms by up to 0.01 Å, which is averaged out in the structure that is given."]}, "run_times": {"this_property": ["HSE06 single point (26 atoms, 16 k-points, spin-polarised): 28 s on 16 vCPUs (AMD EPYC).", "HSE06 DFPT permittivity and Born charges with their ground state (26 atoms, 16 k-points, further k-points of its own for the field's response, spin-polarised): 4.1 min on 32 vCPUs (AMD EPYC).", "Together these used 2.3 vCPU-hours."]}}